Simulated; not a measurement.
{"formula": "Gd2USe5", "space_group": "Pnma", "property": "effective masses", "method": {"name": "r²SCAN without spin–orbit coupling or phonons, as the bare bands' conductivity masses, averaged over each edge's carriers at 300 K", "program": "The DFT code and BoltzTraP2 26.3.1", "known_error": "We have no test on magnets or on f bands, whose masses depend strongly on the functional."}, "notes": ["A carrier's mass is the harmonic mean over directions.", "The distance to the next band is the least at one k-point, among the states within 0.1 eV of the edge.", "The moments are held in their order, which a real crystal may have lost at 300 K. Another order, even of nearly the same energy, can halve or double a heavy mass.", "Values are capped at 50 mₑ. A heavier mass is only rough, and the interpolation's noise can make it far too light.", "In reality an actinide's 5f bands are much changed by spin–orbit coupling and by correlation, which are left out, so the figures for any edge that is made of them are only a rough guide.", "The remaining notes are on the crystal's structure and ground state.", "A partly filled 5f shell has several states in r²SCAN, and a calculation can end in one that is up to 0.1 eV per atom above the lowest, with another gap and another ranking of the magnetic orders.", "The ground state's moments on uranium are the spins alone, without the orbital moments that spin–orbit coupling brings. The real moments on uranium, and their order, may be quite different, or they may vanish.", "r²SCAN puts the filled 5f levels of uranium too high and the empty ones too low, so the real gap may be much wider than r²SCAN's.", "The ground state's band edges weren't searched for again with spin–orbit coupling, so its gap with that may be too wide. The ground state's two gaps alone don't show whether spin–orbit coupling has inverted the bands.", "With spin–orbit coupling a gap in r²SCAN is usually too narrow, unless the bands are inverted, so it needn't be nearer the real one than the gap without.", "r²SCAN can choose the wrong magnetic order, or give one to a crystal that really has none."], "caution": "Some of these results are doubtful; see the notes after them.", "values": {"electron_mass_mₑ": 2.5, "electron_masses_by_direction_mₑ": {"along b": 1.3, "along a": 4.2, "along c": 5.3}, "electron_density_of_states_mass_mₑ": 2.1, "effective_density_of_conduction_states_at_300_K_per_cm3": 7.5e+19, "conduction_bottom_at": "Γ", "distance_to_the_next_conduction_band_of_its_spin_eV": 0.23, "hole_mass_mₑ": 2.0, "hole_masses_by_direction_mₑ": {"along b": 0.76, "along c": 4.8, "along a": "over 50"}, "hole_density_of_states_mass_mₑ": 3.1, "effective_density_of_valence_states_at_300_K_per_cm3": 1.4e+20, "valence_top_at": "Γ", "distance_to_the_next_valence_band_of_its_spin_eV": 0.21}, "structure": {"cell": {"a": 12.313, "b": 8.353, "c": 7.807}, "sites": [["Gd", "8d", 0.1797, 0.0028, 0.0144], ["U", "4c", 0.4891, 0.25, 0.0791], ["Se", "4c", -0.0003, 0.25, 0.0385], ["Se", "4c", 0.2163, 0.25, 0.2971], ["Se", "4c", 0.3169, 0.25, 0.8255], ["Se", "8d", 0.1002, 0.0453, 0.6613]], "relaxed_in": "r²SCAN", "starting_structure": "a calculated one from the Materials Project"}, "ground_state": {"method": "r²SCAN", "program": "dft", "energy_above_hull_meV_per_atom": 8, "magnetic_order": "antiferromagnetic", "kind_of_order_is_decided_in_this_method": false}, "notes_on_the_results": {"notes": ["Spin–orbit coupling, which is left out, takes much of r²SCAN's gap, so the real masses may be far from these, and even several times lighter.", "Holes, whose edge lies at Γ: 0.76 mₑ along b, 4.85 along c and 390 along a, with a harmonic mean of 1.98. Their density-of-states mass, with all bands and valleys, is 3.10 mₑ. At the edge's own wavevector, the next band of its spin lies 0.33 eV lower. Among the states within 0.1 eV of the edge, that vertical distance falls to about 0.21 eV.", "The gap of these bands, 0.35 eV, is well under HSE06's, 1.56, so their edges may be other states than the real ones, or have other shapes.", "The remaining notes are on the crystal's structure and ground state.", "The magnetic order is undecided, since the lowest states are too close to rank with confidence.", "The gap depends on the order: in r²SCAN and on the same k-points, another state, with a net moment of 2.0 μB per formula unit, has a gap that is 0.07 eV narrower."]}, "run_times": {"this_property": ["r²SCAN single point with band energies, 6 runs (32 atoms, 64 k-points, spin-polarised): from 2.1 min (bands at 1 k-point) to 39 min (bands at 320 k-points) on 16 vCPUs, summing to 92 min.", "BoltzTraP2, band interpolation and Boltzmann transport (32 atoms, 20 bands, 371 irreducible k-points): 5 s on 4 vCPUs (AMD EPYC).", "Together these used 25 vCPU-hours."]}}